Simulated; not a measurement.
{"formula": "Ba2As6O11", "space_group": "P-1", "property": "orbital make-up of the electronic states", "method": {"name": "r²SCAN, with Löwdin's projections of the states", "program": "our DFT code", "known_error": "In our tests on 61 crystals, our DFT code and VASP agreed within 0.05 eV on a centre and 1 point on a share nine times in ten, but another choice of orbitals often changes a share by 10 to 60% of itself, and typically moves a centre by 0.1 eV, or by 0.3 for an early metal's d and 0.7 for a metal's p."}, "notes": ["Our DFT code projects the states on free atoms' orbitals, made orthogonal by Löwdin's method, and our own script averages over energy, so counts and shares are approximate.", "A shell's centre is the mean energy of the middle 80% of its filled states, over all its element's atoms, and its marks are the means around their 10% and 90% points. Its count includes its share of the bonds, so a formally empty shell has one too.", "What a shell has below the lowest energy that is counted, as in the 2s bands of N, O and F, is left out, so its count can be short.", "Energies are from the valence-band top, and states are counted down to −12 eV, or −17 for Ba 5p and As 4s. A shell may have gaps between its marks, so its centre is a mean and needn't be a level. Weight in a distant band can pull a mark far out, and the centre too.", "The shares of the highest filled and the lowest empty state are means over any states that are degenerate with them. Those within 0.3 eV can differ, since a flatter band nearby can outweigh that state.", "The rest of the states lies in shells that aren't named, such as most elements' outer s, or in no orbital, as between the atoms. Most metals' empty p shells aren't projected on, so their neighbours' counts and shares take in part of that weight.", "The empty d shell of Ba is projected on for the shares, and not for the counts.", "The d shell of Ba is wide enough to take in part of the neighbours' states, so its weight in the filled states can be too high.", "These states are calculated without spin–orbit coupling, which would split Ba 5p.", "The remaining notes are on the crystal's structure and ground state.", "The gap in r²SCAN is typically 20 to 30% too narrow, by our tests."], "values": {"filled_shells": {"Ba 5p": {"electrons_per_atom": 5.9, "centre_eV": -10.84, "lower_mark_eV": -11.2, "upper_mark_eV": -9.7}, "As 4s": {"electrons_per_atom": 1.3, "centre_eV": -7.0, "lower_mark_eV": -10.9, "upper_mark_eV": -0.6}, "As 4p": {"electrons_per_atom": 1.8, "centre_eV": -3.86, "lower_mark_eV": -6.7, "upper_mark_eV": -0.7}, "O 2p": {"electrons_per_atom": 5.0, "centre_eV": -3.06, "lower_mark_eV": -7.3, "upper_mark_eV": -0.8}}, "shares_within_0.3_eV_of_the_valence_band_top_percent": {"O 2p": 62, "As 4p": 18, "As 4s": 16, "Ba 5d": 2, "the rest": 3}, "shares_within_0.3_eV_of_the_conduction_band_bottom_percent": {"As 4p": 58, "O 2p": 20, "Ba 5d": 3, "As 4s": 2, "the rest": 17}, "shares_of_the_highest_filled_state_percent": {"O 2p": 61, "As 4p": 18, "As 4s": 16, "Ba 5d": 2, "the rest": 2}, "shares_of_the_lowest_empty_state_percent": {"As 4p": 59, "O 2p": 20, "Ba 5d": 4, "As 4s": 2, "the rest": 16}}, "structure": {"cell": {"a": 8.344, "b": 9.099, "c": 9.373, "alpha": 73.74, "beta": 72.8, "gamma": 76.1}, "sites": [["Ba", "2i", 0.031, 0.4399, 0.2751], ["Ba", "2i", 0.4585, 0.5784, 0.2311], ["As", "2i", 0.099, 0.8951, 0.308], ["As", "2i", 0.1887, 0.1781, 0.9315], ["As", "2i", 0.2006, 0.735, 0.937], ["As", "2i", 0.2951, 0.2597, 0.5684], ["As", "2i", 0.3045, 0.828, 0.5689], ["As", "2i", 0.4172, 0.0912, 0.1827], ["O", "2i", 0.0163, 0.3158, 0.0154], ["O", "2i", 0.1038, 0.7379, 0.2429], ["O", "2i", 0.1504, 0.7874, 0.4942], ["O", "2i", 0.2065, 0.4358, 0.4795], ["O", "2i", 0.2518, 0.6858, 0.744], ["O", "2i", 0.2571, 0.3164, 0.7576], ["O", "2i", 0.2845, 0.193, 0.3095], ["O", "2i", 0.3061, 0.5623, 0.0166], ["O", "2i", 0.3199, 0.921, 0.2136], ["O", "2i", 0.3473, 0.2064, 0.0084], ["O", "2i", 0.4839, 0.6947, 0.4888]], "relaxed_in": "r²SCAN", "starting_structure": "a calculated one from the Materials Project"}, "ground_state": {"method": "r²SCAN", "program": "our DFT code", "energy_above_hull_meV_per_atom": 0, "magnetic_order": "none"}, "notes_on_the_results": {"notes": ["The highest energy at which Ba 5p holds most of the states is −10.49 eV, with no empty range between that and the next filled states."]}, "run_times": {"this_property": ["Our DFT code, r²SCAN single point with density of states, 2 runs (38 atoms, 36 k-points, 7×7×7 k-mesh for the density of states): 3.1 to 4.0 min each on 16 vCPUs.", "Of these, the runs added for the analysis of the shells (methods run: r²SCAN) used 63 vCPU-minutes.", "Of these, the runs added for the analysis of the band edges (methods run: r²SCAN) used 50 vCPU-minutes.", "A calculation may also rest on runs that weren't added for it."]}}